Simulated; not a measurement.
{"formula": "LaNbIr2Al", "space_group": "I-4m2", "property": "optical response and colour of a metal", "method": {"name": "r²SCAN", "program": "dft", "known_error": "In our tests on 21 metals, its reflectance near 633 nm missed the measured one by 4 percentage points in the median, but by 19 to 28 in copper, TiN and AuAl₂, and in an earlier test by 38 in VN."}, "notes": ["The spectrum is that of independent particles, without local fields or spin–orbit coupling. The free electrons' damping isn't calculated, but taken as 0.1 eV. The transitions between bands are smeared by 0.1 eV, and their lifetimes, which would smooth peaks and dips, are left out.", "A reflectance is a flat surface's at normal incidence, and the colour is that of its mirror reflection in daylight. They and ε are means over polarisations. The film is free-standing and has that mean ε, and the sunlight is AM1.5G. The sphere is far smaller than the wavelength, and a value for a range is a mean over photon energy. The dip is the lowest clear local minimum from 390 to 750 nm, and its place is only rough.", "r²SCAN misplaces the f levels of La, so the transitions from or to them are unreliable.", "The lowest plasmon is taken as the first energy at which ε₁ rises through zero with an ε₂ under 2, or under 5 if that zero is sharp. The strongest peak of energy loss can lie far higher. Over 8 eV ε₁ often grazes zero, so the plasmon can be many eV wide, and another zero could have counted. Its energy hasn't been tested against measurement."], "values": {"unscreened_plasma_energy_of_free_electrons_eV": 3.38, "least_unscreened_plasma_energy_over_polarisations_eV": 2.89, "polarisation_of_plasmon_and_onset": "across c", "lowest_plasmon_eV": 14.88, "interband_onset_eV": null, "reflectance_percent": {"450 nm": 46, "550 nm": 46, "633 nm": 49, "650 nm": 50}, "permittivity_at_633_nm": {"ε1": 2.4, "ε2": 17}, "dip_in_reflectance": {"wavelength_nm": 570, "reflectance_percent": 45}, "interband_ε2": {"0.5 eV": 62, "0.75 eV": 43, "1 eV": 32, "1.25 eV": 22, "1.5 eV": 19, "2 eV": 16, "3 eV": 18, "5 eV": 12}, "colour_CIELAB": {"L*": 74, "a*": 0, "b*": 0, "C*": 0}, "sunlight_absorbed_by_an_opaque_piece_percent": 45, "daylight_through_a_10_nm_film_percent": 26, "width_of_hyperbolic_range_eV": 0.0, "absorption_of_a_small_sphere_in_water_um2_per_um3": {"400 to 700 nm": 13, "700 to 1350 nm": 5.9}, "mean_interband_ε2_from_800_to_2500_nm": 33}, "structure": {"cell": {"a": 4.23, "c": 11.151}, "sites": [["La", "2a", 0, 0, 0], ["Nb", "2c", 0, 0.5, 0.25], ["Ir", "4e", 0, 0, 0.384], ["Al", "2d", 0, 0.5, 0.75]], "relaxed_in": "r²SCAN", "starting_structure": "a calculated one from the Alexandria database"}, "ground_state": {"method": "r²SCAN", "program": "dft", "energy_above_hull_meV_per_atom": 9, "magnetic_order": "none"}, "notes_on_the_results": {"notes": ["The free electrons' plasma energy is 3.38 eV (3.6 across c and 2.9 along c). The plasmon is given for light polarised across c, where the crystal conducts best. That polarisation's ε₁ first rises through zero at 1.51 eV, but with an ε₂ of 17 that is too damped to count as a plasmon. The lowest zero that is sharp, or has little loss, is the plasmon at 14.88 eV.", "For light polarised across c, the ε₂ of the transitions between bands is already over 1 at 0.3 eV, the lowest energy that is looked at, so no onset is given. A clear window, in which it stays under 1 just above the plasmon, is looked for only where the plasmon lies under 5 eV.", "At 633 nm, depending on the polarisation, it reflects 47% across c and 51% along c, a contrast of 4 points.", "The absorption of a small sphere of it in water has no strong, clear peak between 0.5 and 5 eV, but rises to 45 μm² per μm³ by 5 eV. The sphere's plasmon needs ε₁ near −3.5 and a small ε₂.", "From 2.94 eV to 4.41 eV, ε₁ is negative for one polarisation and positive for another, and that is the widest of several such stretches. But to count as hyperbolic it has to be larger in size than ε₂ in both, and no such range is 0.05 eV wide. Within that stretch it comes nearest at 3.10 eV, where ε is 3.9 + 16i across c and −5.2 + 21i along c."]}, "run_times": {"this_property": ["r²SCAN single point with independent-particle optics (5 atoms, 576 k-points, 89 bands, k·p interpolation between the k-points): 52 s on 4 vCPUs (AMD EPYC)."]}}